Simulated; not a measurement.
{"formula": "Sn3SeS2", "space_group": "P-3m1", "property": "Bader charges", "method": {"name": "r²SCAN+rVV10, with Bader's analysis of the density", "program": "our DFT code", "known_error": "In our tests on over 100 crystals, our DFT code's and VASP's mean charges of an element differed by 0.01 e in the median, and by about 0.3 e at most, in perchlorates, where our DFT code's match a calculation with all the electrons."}, "notes": ["Sites are numbered by element in the order of the structure's list, and are given only where an element's atoms differ by 0.05 e or more.", "A Bader charge is not an oxidation state: in a salt it's usually smaller, and in an alloy it also counts how the atoms share the space.", "Our own script averages the atoms' charges, and gives any maximum of the density on a bond between two like atoms of a non-metal or metalloid to those atoms.", "Electrons between the atoms, as in an electride, count as an atom's unless the density has a maximum there.", "The values leave out spin–orbit coupling.", "The remaining notes are on the crystal's structure and ground state.", "The ground state's two gaps alone don't show whether spin–orbit coupling has inverted the bands."], "caution": "The crystal's structure or ground state is in some doubt; see the notes after the results.", "values": {"mean_charges_e": {"Sn": 1.0, "Se": -0.92, "S": -1.05}, "charges_of_unlike_sites_e": {"Sn1": 1.05, "Sn2": 0.98}, "mean_basin_volumes_Å3": {"Sn": 22.5, "Se": 29.6, "S": 26.4}}, "structure": {"cell": {"a": 4.134, "c": 10.132}, "sites": [["Sn", "1a", 0, 0, 0], ["Sn", "2d", "1/3", "2/3", 0.3244], ["Se", "1b", 0, 0, 0.5], ["S", "2d", "1/3", "2/3", 0.8379]], "relaxed_in": "r²SCAN+rVV10", "starting_structure": "a calculated one from the Open Quantum Materials Database"}, "ground_state": {"method": "r²SCAN+rVV10", "program": "our DFT code", "energy_above_hull_meV_per_atom": 77, "magnetic_order": "none"}, "notes_on_the_results": {"notes": ["The remaining notes are on the crystal's structure and ground state.", "The ground state's bands, in r²SCAN+rVV10, touch or overlap only slightly, and that functional can close a real gap."]}, "run_times": {"this_property": ["Our DFT code, r²SCAN+rVV10 single point with Bader charges (6 atoms, 243 k-points): 19 s on 4 vCPUs (AMD EPYC)."]}}